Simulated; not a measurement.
{"subject": "Segregation of Si in place of Al to the coincidence interface of NiAl(110) with Ru(0001)", "series": ["Guests in place of Al at the coincidence interface of NiAl(110) with Ru(0001), in which the guest changes", "Si in place of Al at the interfaces of NiAl (CsCl type), in which the other material or the faces that meet changes"], "method": "Plane-wave PAW r²SCAN, at a cutoff of 480 eV, with no spin–orbit coupling, zero-point energy or entropy. The periodic cell has 172 sites and one guest for every 0.93 nm² of the interface, 8.1 Å from its images. Its size is fixed, and its second interface, whose atoms are held, is 14.3 Å away across the NiAl. The learned potential PET-MAD proposed forms at the interface from 61 starts. r²SCAN relaxed 11 of those forms, mostly the likeliest to be lowest. The perfect crystal, in a cell of 128 sites, was searched likewise. Throughout, the perfect crystal included, the guest replaces one Al atom. It may prefer another sort of site, which isn't compared here. A guest beside a vacancy wasn't tried, and a large one may lie lower there. Nor was it tried on the sites of the Ru or inside that, where it may lie lower. Relaxations ran to 0.015 eV/Å, looser than the program's default, on 4 k-points with a Gaussian smearing of 0.25 eV. Each energy is a single point on 25 k-points, at a smearing of 0.15 eV, with a search for lower electronic states, extrapolated to no smearing. In those the program solves a few k-points and interpolates to the rest, which isn't its default, and the search's trials take a coarser mesh. The other cells' meshes are about as dense. The other methods are such single points on r²SCAN's lowest structures, scaled to their own volume of NiAl: PBEsol (360 eV, lengths × 0.9993) and RPBE (360 eV, lengths × 1.0186). Neighbours are an element's atoms up to 1.25 times as far as its nearest. A segregation energy is a form's energy less that of the guest's lowest form in the perfect crystal, so a negative one means that the interface binds it. Whether the guest would dissolve or precipitate isn't tested.", "known_errors": "In our tests on 6 cases at interfaces, twice the area moved the lowest segregation energy by 0.04 eV on average (8% of the mean size, and at most 0.11 eV), and the change in the work of separation by 0.07 eV on average (8% of the mean size, and at most 0.18 eV). Harder searches on other potentials found a form over 0.05 eV lower, in the bulk or at the interface, in none of 20 random cases, and on the faces in 4 of 20. None of those tests had a compound wire or SiO2. ", "lab_check": "Too few measurements could be compared to pass or fail our segregation energies at interfaces. Against the only one, a loosely measured enthalpy at Al's interface with Al₂O₃, r²SCAN bound the guest too weakly, by 57% of the measured size.", "clean_interface": {"method": "r²SCAN", "surface_cells_of_wire_and_partner": [8, 15], "angle_between_their_shortest_lattice_vectors_deg": 30.0, "wire_strain_percent": 0, "partner_principal_strains_percent": [-0.2, -2.2], "wire_thickness_A": 14.3, "partner_thickness_A": 8.7, "wire_atoms_in_a_full_layer": 16, "wire_atoms_added_at_the_interface": 0, "wires_outer_layers": [{"atoms": 16, "spacing_from_the_partners_first_layer_A": 2.24}], "pairs_across_the_interface": {"Al-Ru": {"shortest_A": 2.43, "within_3.2_A": {"pairs_per_nm2": 25.9, "mean_A": 2.75}}, "Ni-Ru": {"shortest_A": 2.44, "within_3.24_A": {"pairs_per_nm2": 24.8, "mean_A": 2.77}}}, "work_of_separation_J_m2": 3.7, "work_of_parting_one_layer_within_the_wire_J_m2": 3.58, "found_by": "learned potentials' searches over translations and the number of the wire's formula units, with the lowest forms relaxed in r²SCAN. The orientation and termination were chosen, and the interface was kept sharp."}, "in_the_perfect_crystal": [{"form": "in place of Al", "r²SCAN": {"site_without_the_guest": {"neighbours": "8 Ni at a mean 2.48 Å and 6 Al at a mean 2.86 Å", "Voronoi_volume_A3": 11.7}, "guest_to_neighbours_A": {"Ni": [2.4, 2.4, 2.4, 2.4, 2.4, 2.4, 2.4, 2.4], "Al": [2.89, 2.89, 2.89, 2.89, 2.89, 2.89]}, "guest_Voronoi_volume_A3": 11.0, "largest_move_of_the_host_A": 0.08, "guest_Bader_charge_e": 0.16}}], "at_the_interface": [{"form": "in place of Al, 1.1 Å from the plane (the roomiest site)", "such_places_per_nm2": 2.16, "r²SCAN": {"site_without_the_guest": {"neighbours": "6 Ni at a mean 2.49 Å, 3 Ru at a mean 2.74 Å and 4 Al at a mean 2.90 Å", "Voronoi_volume_A3": 12.6}, "guest_to_neighbours_A": {"Ni": [2.34, 2.38, 2.39, 2.4, 2.49, 2.49], "Ru": [2.38, 2.85], "Al": [2.74, 2.88, 2.95, 3.08]}, "guest_Voronoi_volume_A3": 11.8, "largest_move_of_the_host_A": 0.1, "guest_Bader_charge_e": 0.35, "segregation_energy_eV": -0.23}}, {"form": "in place of Al, 1.1 Å from the plane", "such_places_per_nm2": 2.16, "r²SCAN": {"site_without_the_guest": {"neighbours": "3 Ru at a mean 2.75 Å, 6 Ni at a mean 2.50 Å and 4 Al at a mean 2.91 Å", "Voronoi_volume_A3": 12.6}, "guest_to_neighbours_A": {"Ru": [2.36, 2.77], "Ni": [2.36, 2.38, 2.39, 2.4, 2.49, 2.54], "Al": [2.72, 2.93, 2.96, 3.12]}, "guest_Voronoi_volume_A3": 11.9, "largest_move_of_the_host_A": 0.1, "guest_Bader_charge_e": 0.36, "segregation_energy_eV": -0.23}}, {"form": "in place of Al, 1.1 Å from the plane", "such_places_per_nm2": 2.16, "r²SCAN": {"site_without_the_guest": {"neighbours": "6 Ni at a mean 2.49 Å, 3 Ru at a mean 2.75 Å and 4 Al at a mean 2.88 Å", "Voronoi_volume_A3": 12.5}, "guest_to_neighbours_A": {"Ni": [2.32, 2.41, 2.41, 2.42, 2.43, 2.45], "Ru": [2.47, 2.63, 3.08], "Al": [2.84, 2.88, 2.88, 3.0]}, "guest_Voronoi_volume_A3": 11.7, "largest_move_of_the_host_A": 0.11, "guest_Bader_charge_e": 0.29, "segregation_energy_eV": -0.21}}, {"form": "in place of Al, 3.2 Å from the plane", "such_places_per_nm2": 1.08, "r²SCAN": {"site_without_the_guest": {"neighbours": "8 Ni at a mean 2.45 Å and 6 Al at a mean 2.91 Å", "Voronoi_volume_A3": 11.5}, "guest_to_neighbours_A": {"Ni": [2.3, 2.34, 2.35, 2.37, 2.4, 2.4, 2.43, 2.43], "Al": [2.84, 2.84, 2.87, 2.88, 3.1, 3.11]}, "guest_Voronoi_volume_A3": 10.8, "largest_move_of_the_host_A": 0.09, "guest_Bader_charge_e": 0.23, "segregation_energy_eV": -0.2}}, {"form": "in place of Al, 1.1 Å from the plane", "such_places_per_nm2": 2.16, "r²SCAN": {"site_without_the_guest": {"neighbours": "6 Ni at a mean 2.50 Å, 3 Ru at a mean 2.74 Å and 4 Al at a mean 2.88 Å", "Voronoi_volume_A3": 12.6}, "guest_to_neighbours_A": {"Ni": [2.33, 2.4, 2.42, 2.42, 2.44, 2.46], "Ru": [2.45, 2.67], "Al": [2.81, 2.86, 2.93, 3.01]}, "guest_Voronoi_volume_A3": 11.8, "largest_move_of_the_host_A": 0.15, "guest_Bader_charge_e": 0.29, "segregation_energy_eV": -0.2}}, {"form": "in place of Al, 3.2 Å from the plane (the tightest site)", "such_places_per_nm2": 1.08, "r²SCAN": {"site_without_the_guest": {"neighbours": "8 Ni at a mean 2.46 Å and 6 Al at a mean 2.92 Å", "Voronoi_volume_A3": 11.5}, "guest_to_neighbours_A": {"Ni": [2.31, 2.34, 2.36, 2.36, 2.41, 2.41, 2.43, 2.43], "Al": [2.84, 2.84, 2.86, 2.87, 3.12, 3.13]}, "guest_Voronoi_volume_A3": 10.8, "largest_move_of_the_host_A": 0.09, "guest_Bader_charge_e": 0.22, "segregation_energy_eV": -0.19}}], "lowest_form": {"segregation_energy_eV": {"r²SCAN": -0.23, "PBEsol": -0.22, "RPBE": -0.23}, "agreement": "The methods agree on the sign. In r²SCAN, PBEsol and RPBE the interface binds the guest. They span 0.01 eV, or 4% of the largest."}, "cohesion": {"method": "The cell is parted between its two materials by 13 Å of vacuum, with a dipole correction, and relaxed. The change in the work of separation is the guest's energy on the faces less that in its lowest form at the interface (Rice and Wang's measure), so a positive one strengthens it and a negative one embrittles it. This is ideal brittle parting, with no plasticity, and it matters only as far as the guest gathers there. r²SCAN relaxed 3 of the potential's forms on the faces. The two materials stay joined at the cell's second interface.", "lab_check": "This sort missed its lab check, of the sign of a guest's effect on adhesion. With the guest in the lowest form that counted on either face, r²SCAN (in some cases r²SCAN+rVV10) had the right sign in 12 of 13 cases where it lowers a measured adhesion, and in 6 of 11 where it raises one (3 of 11 before we found values on oxides' faces unsound, and stopped counting them). With the guest kept on the wire's face those were 9 of 13 and 9 of 11. Most of the measurements are loose, and a bare face can be far more reactive than a real one.", "doubts": ["Some of these results are doubtful; see the notes after them."], "with_the_guest_on_the_face_of_the_wire": {"form": "in place of Al, in the outermost plane of the face of NiAl", "r²SCAN": {"site_without_the_guest": {"neighbours": "6 Ni at a mean 2.51 Å and 4 Al at a mean 2.89 Å"}, "guest_to_neighbours_A": {"Ni": [2.39, 2.39, 2.39, 2.39, 2.43, 2.43], "Al": [2.86, 2.86, 2.88, 2.88]}, "largest_move_of_the_host_A": 0.09, "guest_Bader_charge_e": 0.01, "change_in_work_function_eV": 0.02, "segregation_energy_eV": -0.29}, "change_in_work_of_separation_eV_per_guest": {"r²SCAN": -0.05, "PBEsol": -0.01, "RPBE": -0.06}, "at_this_coverage": {"r²SCAN": {"J_m2": -0.01, "percent_of_the_clean_work": -0.2}}, "agreement": "In RPBE it lowers the work of separation of the interface. In r²SCAN and PBEsol the value is within 0.05 eV of zero. They span 0.05 eV, or 83% of the largest."}, "with_the_guest_on_the_face_of_the_other_material": {"form": "1.7 Å beyond the outermost plane of the face of Ru, with one Al site left empty on the other face", "r²SCAN": {"site_without_the_guest": {"neighbours": "6 Ni at a mean 2.51 Å and 4 Al at a mean 2.89 Å"}, "guest_to_neighbours_A": {"Ru": [2.34, 2.35, 2.35]}, "largest_move_of_the_host_A": 0.11, "guest_Bader_charge_e": 0.56, "change_in_work_function_eV": -0.01, "segregation_energy_eV": 1.33}, "change_in_work_of_separation_eV_per_guest": {"r²SCAN": 1.57, "PBEsol": 1.69, "RPBE": 1.17}, "at_this_coverage": {"r²SCAN": {"J_m2": 0.27, "percent_of_the_clean_work": 7.3}}, "agreement": "The methods agree on the sign. In r²SCAN, PBEsol and RPBE it raises the work of this parting, which isn't the easiest. They span 0.52 eV, or 31% of the largest."}, "notes_on_the_results": {"doubts": ["The clean NiAl parts more easily within itself, so this isn't where the joint would break, and its own atoms may also gain by staying on the other face."]}}, "structure": {"about": "The lowest form at the interface, relaxed in r²SCAN, in Å, from the guest outwards. The interface is normal to z.", "cell": [[0.0, 8.099, 0.0], [-11.454, -4.05, 0.0], [-1.27, 0.0, 22.998]], "atoms": "Si 0.00 0.00 0.00; Ni 1.50 1.79 -0.01; Ru -0.36 -0.91 2.17; Ni 1.36 -0.17 -1.95; Ni -1.59 1.78 -0.03; Ni -1.42 -0.20 -1.93; Ni 1.25 -2.15 -0.11; Ni -1.21 -2.18 -0.03; Al -0.04 1.85 -2.03; Ru -0.30 1.85 2.15; Al 2.87 -0.25 0.04; Al -2.92 -0.41 0.04; Ru 1.92 0.53 2.25; Al -0.03 -2.24 -2.12; Ru -2.63 0.56 2.25; Al 0.01 3.70 0.01; Ru 2.02 -2.21 2.21; Al 2.82 1.83 -2.08; Al -2.86 1.83 -2.09; Al -0.02 -0.19 -4.05; Ru -2.67 -2.21 2.13; Al 2.81 -2.21 -2.02; Al -2.87 -2.21 -2.01; Ru -0.38 -3.47 2.23; Ru 1.92 3.16 2.24; Ru 0.39 0.48 4.34; Ni -4.09 1.84 -0.06; Ni 1.41 3.84 -2.02; Ni 4.26 1.83 -0.20; Ru -2.63 3.12 2.24; Ni 1.40 1.83 -4.07; Ni -1.44 1.83 -4.09; Ni 4.28 -0.22 -2.02; Ni -4.31 -0.21 -2.00; Ni 4.23 -2.21 -0.02; Ru -1.89 -0.86 4.31; Al 2.84 3.92 0.03; Ni 1.42 -2.22 -4.08; Ru 0.43 -2.20 4.32; Ni -1.46 -2.22 -4.08; Ru 4.25 -0.85 2.23; Ni -1.45 -4.24 -2.00; Al 2.83 -0.20 -4.05; Al -2.88 -4.02 0.02; Al -2.87 -0.20 -4.04; Ni -4.54 -2.22 0.01; Ru -1.87 1.84 4.38; Ru 4.25 1.85 2.24; Ru 2.69 -0.85 4.35; Ru 0.39 3.20 4.33; Ru 2.69 1.84 4.32; Ru -4.89 -0.87 2.25; Al -0.02 3.85 -4.07; Al 5.69 -0.29 0.03; Ru -4.99 1.85 2.22; Ru -1.90 -3.56 4.32; Ru -4.18 0.50 4.33; Ni 4.27 3.88 -2.02; Ni 4.27 1.83 -4.07; Ni -4.31 1.83 -4.06; Ni 1.42 -0.20 -6.08; Ni -1.45 -0.19 -6.09; Ni 4.28 -2.22 -4.02; Al 2.84 3.86 -4.06; Ni -4.30 -2.22 -4.06; Ni -4.29 -4.23 -2.00; Al 5.71 1.83 -2.08; Al -0.01 1.83 -6.10; Ru -4.18 -2.21 4.38; Ru -4.89 -3.55 2.25; Al -0.02 -2.22 -6.09; Al -2.88 -4.24 -4.06; Ru -0.37 -0.87 6.47; Ru 4.24 4.54 2.23; Ru 4.99 0.50 4.33; Ru -0.34 1.84 6.44; Ru 1.92 0.49 6.47; Ru 2.69 4.54 4.34; Al 5.67 3.96 0.04; Ru 4.96 -2.21 4.36; Al 2.84 1.83 -6.09; Al -2.88 1.83 -6.09; Al 5.72 -0.20 -4.05; Ru -2.65 0.50 6.48; Al 2.86 -2.22 -6.09; Al -2.88 -2.22 -6.09; Ru 1.94 -2.21 6.48; Ru -2.65 -2.20 6.41; Ru 4.99 3.18 4.34; Ni 1.42 3.86 -6.10; Ru -0.37 -3.54 6.47; Ni 4.28 -0.19 -6.08; Ni -4.31 -0.19 -6.08; Ru 1.93 3.19 6.47; Ni -1.45 -4.24 -6.10; Ru -2.65 3.19 6.48; Ru -4.18 -4.92 4.33; Ru 4.23 -0.85 6.47; Ru 4.20 1.84 6.49; Al 5.71 3.86 -4.05; Al -0.02 -0.18 -8.12; Ru -4.93 -0.86 6.48; Ru -4.97 1.84 6.44; Ni 4.28 3.85 -6.09; Ni -1.44 1.84 -8.12; Al 5.74 5.88 -1.99; Ni 1.41 1.84 -8.14; Ni 1.42 -2.21 -8.10; Ni -1.46 -2.21 -8.11; Al 5.72 1.83 -6.08; Ni -4.31 -4.24 -6.09; Ru 0.36 0.48 8.57; Al 2.85 -0.19 -8.12; Al -2.88 -0.19 -8.13; Ru -1.94 -0.89 8.55; Ru 0.40 -2.21 8.57; Ru -4.93 -3.56 6.48; Ru 4.23 4.53 6.47; Ru -1.85 1.84 8.61; Al -0.02 3.86 -8.13; Ru 2.70 -0.88 8.57; Ru 0.36 3.20 8.57; Ru 2.62 1.84 8.59; Ni 4.29 1.84 -8.10; Ni -4.32 1.84 -8.11; Al 2.86 3.86 -8.12; Ni -4.29 -2.21 -8.11; Ru -1.94 -3.53 8.55; Ni 4.30 -2.21 -8.13; Ru -4.19 0.57 8.57; Al -2.88 -4.24 -8.13; Ru -4.19 -2.21 8.69; Ru 5.00 0.56 8.56; Al 5.72 -0.19 -8.12; Ru 2.70 4.56 8.57; Al 5.71 5.88 -6.08; Ni 1.42 -0.16 -10.16; Ni -1.45 -0.20 -10.19; Al -0.02 -2.21 -10.09; Al -0.04 1.84 -10.19; Ru 5.00 3.12 8.56; Al -2.88 1.84 -10.09; Al 5.72 3.86 -8.12; Al 2.87 1.84 -10.13; Al 2.86 -2.21 -10.12; Ru -4.19 -4.99 8.57; Al -2.87 -2.21 -10.18; Al -1.24 -0.05 10.78; Al 1.59 -0.17 10.78; Ni 1.42 3.84 -10.16; Ni 0.26 1.84 10.83; Ni 4.29 -0.20 -10.16; Ni -4.30 -0.19 -10.19; Ni -1.45 -4.22 -10.19; Ni 0.13 -2.21 11.00; Ni -2.46 -2.21 10.80; Ni -2.93 1.84 10.84; Ni 2.90 -2.21 10.83; Al -1.24 3.73 10.78; Ru 4.90 5.89 8.64; Al 1.59 3.85 10.78; Ni 3.10 1.84 10.98; Al -4.14 -0.41 10.79; Al 4.41 -0.34 10.78; Ni 4.30 3.88 -10.16; Al 5.73 1.84 -10.08; Ni -4.30 -4.23 -10.19; Al 5.74 -2.21 -10.18; Al -4.14 -4.01 10.79; Ni -5.38 1.84 10.85; Al 4.41 4.02 10.78; Ni -5.81 -2.21 10.81"}, "run_times": ["relaxations with the learned potential PET-MAD, which propose the guest's sites, 3 runs (128 to 172 atoms): 57 to 361 s each on 16 vCPUs (AMD EPYC).", "r²SCAN relaxation, 15 runs (128 to 172 atoms): 86 to 1,094 s each on 8 vCPUs (AMD EPYC, Intel Xeon).", "r²SCAN single point, with a search for lower electronic states, in the DFT code, 2 runs (128 to 172 atoms): 30 to 83 s each on one H200.", "r²SCAN single point, with a search for lower electronic states, in the DFT code, 8 runs (128 to 172 atoms): 253 to 3,175 s each on 16 vCPUs (AMD EPYC, Intel Xeon).", "PBEsol stresses of the perfect crystal, for its lattice, in the DFT code (2 atoms): 5 s on 16 vCPUs (AMD EPYC).", "PBEsol single point, with a search for lower electronic states, in the DFT code, 3 runs (128 to 172 atoms): 19 to 51 s each on one H100.", "PBEsol single point, with a search for lower electronic states, in the DFT code, 3 runs (128 to 172 atoms): 56 to 765 s each on 16 vCPUs (AMD EPYC).", "RPBE stresses of the perfect crystal, for its lattice, in the DFT code (2 atoms): 7 s on 16 vCPUs (AMD EPYC).", "RPBE single point, with a search for lower electronic states, in the DFT code, 2 runs (128 to 172 atoms): 24 s each on one H200.", "RPBE single point, with a search for lower electronic states, in the DFT code, 2 runs (128 to 172 atoms): 88 to 796 s each on 16 vCPUs (AMD EPYC).", "PBEsol single point, with a search for lower electronic states, in the DFT code (172 atoms): 24 s on one H200.", "RPBE single point, with a search for lower electronic states, in the DFT code, 3 runs (172 atoms): 27 to 50 s each on one H100.", "r²SCAN relaxation (172 atoms): 15 s on one H200.", "r²SCAN relaxation, 3 runs (172 atoms): 286 to 316 s each on 16 vCPUs (AMD EPYC 9755, Intel Xeon).", "r²SCAN relaxation (172 atoms): 14 s on one H100.", "r²SCAN single point, with a search for lower electronic states, in the DFT code, 3 runs (172 atoms): 88 to 95 s each on one H100."]}